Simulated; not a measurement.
{"formula": "Cs2O2", "space_group": "Immm", "property": "quasiparticle band gap", "method": {"name": "G₀W₀ from r²SCAN, without phonons or spin–orbit coupling, but for the values that name the coupling", "program": "dft", "known_error": "In our tests on 25 oxides such as SnO₂, CaO and LaAlO₃, G₀W₀ from r²SCAN missed 12 measured band gaps by 0.4 eV on average, either way, and lay 0.3 above 13 edges of absorption."}, "notes": ["For the gap with spin–orbit coupling, each band edge is moved as the coupling moves it in r²SCAN.", "Excitons absorb light below this gap: by some tens of meV in a covalent semiconductor, by up to several tenths of an eV in an oxide, and by 1 to 4 eV where molecular ions or separate groups, such as NO₂⁻ or VO₄³⁻, hold them.", "The DFT code gives the quasiparticle levels, and our own scripts extrapolate them in plane waves and k-points and interpolate them onto a denser mesh of k-points.", "Coordinates of k are in the reciprocal axes of the conventional cell."], "structure": {"cell": {"a": 4.258, "b": 6.384, "c": 7.483}, "sites": [["Cs", "4i", 0, 0, 0.2517], ["O", "4g", 0, 0.383, 0]], "relaxed_in": "r²SCAN+rVV10", "starting_structure": "a measured one from the Crystallography Open Database"}, "values": {"band_gap_eV": 3.95, "gap_type": "indirect, but nearly direct", "valence_top_at": "Γ", "conduction_bottom_at": "near k = (0, 0.17, 0)", "least_direct_gap_eV": 4.0, "least_direct_gap_at": "near k = (0, 0.13, 0)", "numerical_error_eV": 0.09, "quasiparticle_weight_at_valence_top": 0.74, "quasiparticle_weight_at_conduction_bottom": 0.85, "gap_between_the_same_states_in_r²SCAN_eV": 2.22, "gap_between_the_same_states_with_bare_exchange_eV": 11.1, "band_gap_with_spin_orbit_eV": 3.95, "least_direct_gap_with_spin_orbit_eV": 4.0}, "ground_state": {"method": "r²SCAN+rVV10", "program": "dft", "energy_above_hull_meV_per_atom": 0, "band_gap_eV": 2.08, "magnetic_order": "none"}, "notes_on_the_results": {"notes": ["G₀W₀ starts from r²SCAN without rVV10, whose gap on this structure is 2.21 eV.", "At their nearest, the two edges' k-points lie 0.16 Å⁻¹ apart.", "On 80 k-points, with the screening and the empty bands cut off at 100 eV, G₀W₀'s gap is an unconverged 3.26 eV. Extrapolating the mesh, from 32 and 80 points, changes that by 0.00 eV. Extrapolating the basis, by runs with harder PAW files and cutoffs of up to 400 eV on a coarser mesh, and by a remainder that is fitted to higher cutoffs in small cells, changes it by +0.69 eV. An edge lies between the mesh's points, where the correction is interpolated. The numerical error is about ±0.09 eV, mostly from the basis.", "Spin–orbit coupling changes r²SCAN's gap by under 0.02 eV."]}, "run_times": {"this_property": ["G₀W₀@r²SCAN quasiparticle energies with their ground state, 5 runs (4 atoms): from 11 s (2×2×2 k-mesh, 246 bands, 100 eV screening cutoff) to 79 s (2×2×2 k-mesh, 983 bands, 260 eV screening cutoff) on 4 vCPUs (Intel Xeon), summing to 2.7 min.", "G₀W₀@r²SCAN quasiparticle energies with their ground state (4 atoms, 2×2×2 k-mesh, 1,863 bands, 400 eV screening cutoff): 38 s on 16 vCPUs (AMD EPYC).", "r²SCAN+rVV10 single point with band energies, 2 runs (4 atoms, 96 k-points): 13 s (bands at 3 k-points) and 15 s (bands at 19 k-points) on 4 vCPUs (Intel Xeon).", "r²SCAN single point, 2 runs (4 atoms): 4 s (96 k-points) and 6 s (360 k-points) on 4 vCPUs (AMD EPYC).", "r²SCAN single point with band energies, 3 runs (4 atoms, 96 k-points): from 4 s (bands at 15 k-points) to 7 s (bands at 126 k-points) on 4 vCPUs (AMD EPYC), summing to 15 s.", "r²SCAN+SOC single point with band energies (4 atoms, 96 k-points, with a search for the band edges over many further k-points): 5 s on 16 vCPUs (AMD EPYC).", "r²SCAN single point with band energies (4 atoms, 96 k-points, bands at 1 k-point): 7 s on 4 vCPUs (Intel Xeon).", "Together these used 26 vCPU-minutes."]}}